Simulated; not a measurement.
{"formula": "AcMo3(BO3)4", "space_group": "R32", "property": "effective masses", "method": {"name": "r²SCAN+U without spin–orbit coupling or phonons, as the bare bands' conductivity masses, averaged over each edge's carriers at 300 K", "program": "The DFT code and BoltzTraP2 26.3.1"}, "notes": ["A carrier's mass is the harmonic mean over directions.", "The distance to the next band is the least at one k-point, among the states within 0.1 eV of the edge.", "The masses are averaged over magnetic domains.", "Spin–orbit coupling on its heavy atoms can change the masses markedly.", "The moments are held in their order, which a real crystal may have lost at 300 K. Another order, even of nearly the same energy, can halve or double a heavy mass.", "These masses can depend strongly on the U, and with the same U two codes differed by a quarter in one of our tests. Real carriers in such a crystal may hop as small polarons, which are left out.", "The remaining notes are on the crystal's structure and ground state.", "The gap in r²SCAN+U may be too narrow, but a U on Mo or W can also open a gap in a crystal that is really a metal.", "r²SCAN+U can choose the wrong magnetic order, or give one to a crystal that really has none."], "caution": "Some of these results are doubtful; see the notes after them.", "values": {"electron_mass_mₑ": 10, "electron_masses_by_direction_mₑ": {"in the ab plane": 8.2, "along c": 18}, "electron_density_of_states_mass_mₑ": 12, "effective_density_of_conduction_states_at_300_K_per_cm3": 9.9e+20, "distance_to_the_next_conduction_band_of_its_spin_eV": 0.04, "hole_mass_mₑ": 12, "hole_masses_by_direction_mₑ": {"in the ab plane": 9.8, "along c": 21}, "hole_density_of_states_mass_mₑ": 8.8, "effective_density_of_valence_states_at_300_K_per_cm3": 6.6e+20, "distance_to_the_next_valence_band_of_its_spin_eV": 0.0}, "structure": {"cell": {"a": 9.932, "c": 8.074}, "sites": [["Ac", "3a", 0, 0, 0], ["Mo", "9d", 0.5548, 0, 0], ["B", "3b", 0, 0, 0.5], ["B", "9e", 0.4415, 0, 0.5], ["O", "9e", 0.5818, 0, 0.5], ["O", "9e", 0.8611, 0, 0.5], ["O", "18f", 0.0249, 0.2185, 0.1824]], "relaxed_in": "r²SCAN+U (U = 2.7 eV on Mo)", "starting_structure": "a calculated one from the Alexandria database"}, "ground_state": {"method": "r²SCAN+U", "program": "dft", "energy_above_hull_meV_per_atom": 29, "magnetic_order": "antiferromagnetic"}, "notes_on_the_results": {"notes": ["The magnetic cell is twice as large as the crystal's primitive cell. That folds the bands, so the next band can be the same one, brought from another wavevector.", "The remaining notes are on the crystal's structure and ground state.", "In its magnetic order, a distortion shifts atoms by up to 0.01 Å, which is averaged out in the structure that is given.", "A U works against bonds between atoms of Mo or W, and favours moments in their place. In this crystal, atoms of Mo or W have moments, and their polyhedra share edges or faces. Not all such neighbours really bond. But if these do, their moments, their couplings and the gap may be false, and a form with shorter bonds may be more stable. An oxide may also seem much more stable than it is: of 36 with such moments, the U lowered the energy above the hull in 28, and by over 100 meV per atom in 11."], "on_the_method": {"known_error": "We have no test on magnets or on bands as narrow as its electrons' and holes', whose masses depend strongly on the functional and the U, and whose real carriers often hop as small polarons."}}, "run_times": {"this_property": ["r²SCAN+U single point with band energies, 6 runs (40 atoms, 100 k-points, spin-polarised): from 1.8 min (bands at 2 k-points) to 15 min (bands at 285 k-points) on 16 vCPUs, summing to 43 min.", "BoltzTraP2, band interpolation and Boltzmann transport (40 atoms, 36 bands, 340 irreducible k-points): 12 s on 4 vCPUs (AMD EPYC).", "Together these used 11 vCPU-hours."]}}